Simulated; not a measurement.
{"formula": "Pa2PuS6", "space_group": "C2/m", "property": "relaxed structure and formation energy", "method": {"name": "r²SCAN+rVV10", "program": "dft", "known_error": "On compounds of Pa to Cm in our tests, with or without rVV10, it missed over 50 measured formation enthalpies by 0.07 to 0.08 eV per atom and 147 volumes by 2.2% on average."}, "notes": ["A learned potential took the relaxation's first steps, and DFT finished it. No distortion of lower symmetry was looked for, except any that an order of spins or orbitals brings, so the crystal may be unstable against one.", "The values with spin–orbit coupling rest on a further run, with no atom moved and the spins started along c. All the others leave it out. With Pa to Cm we haven't tested the coupling's effect on the formation energy against measurement, and it can differ much between functionals and between programs.", "The hull is built from a list of measured and predicted phases of these elements, in the same method. Most of those were relaxed by a learned potential and then loosely by DFT, which in a few left the potential's cell as it was.", "In our tests the cohesive energies of Th to Cm missed by up to 1 eV per atom.", "The density takes Pu's mass number as 244.", "The states at the Fermi level are averaged over about 0.1 eV.", "A label such as S1 counts that element's sites, in the structure's order.", "Our list of phases has no other structure of this formula, so none was compared.", "Few compounds of Pa have been made, so a missing competing phase is likelier than usual.", "A partly filled 5f shell has several states in r²SCAN, and a calculation can end in one that is up to 0.1 eV per atom above the lowest, with another gap and another ranking of the magnetic orders.", "The moments on protactinium and plutonium are the spins alone, without the orbital moment, which opposes the spin and is usually as large or larger. The real moments on protactinium and plutonium, and their order, may be quite different, or they may vanish. With five 5f electrons plutonium's real moment is about 1 μB at most, and with six it is zero, so a larger spin here doesn't mean a larger real moment.", "Protactinium and plutonium have no stable isotopes, so this crystal is radioactive.", "r²SCAN puts the filled 5f levels of protactinium and plutonium too high and the empty ones too low, which can close a gap, and then makes its magnetic order unreliable.", "r²SCAN+rVV10 can give a metal moments that are too large, or that the real one lacks, and can choose the wrong order."], "caution": "Some of these results are doubtful; see the notes after them.", "values": {"formation_energy_eV_per_atom": -1.824, "energy_above_hull_meV_per_atom": 134, "cohesive_energy_eV_per_atom": 5.81, "band_gap_eV": 0.0, "states_at_fermi_level_per_eV_per_atom": 0.68, "unenhanced_sommerfeld_coefficient_mJ_per_K2_per_mol_of_atoms": 1.61, "density_g_per_cm3": 5.97, "volume_Å3_per_atom": 27.79, "magnetic_order": "ferromagnetic", "kind_of_order_is_decided_in_this_method": false, "net_moment_μB_per_formula_unit": 6.0, "formation_energy_with_spin_orbit_eV_per_atom": -1.83, "band_gap_with_spin_orbit_eV": 0.0, "states_at_fermi_level_with_spin_orbit_per_eV_per_atom": 0.75, "dimensions_of_bonding": 2, "is_polar": false, "nearest_neighbours_Å": {"Pa–S": 2.6, "Pu–S": 2.77}, "neighbours": {"Pa": "6 S at 2.60 to 2.74 Å [PaS₆ octahedron, angles 82 to 99°]", "Pu": "6 S (4 at 2.77 and 2 at 2.82 Å) [PuS₆ octahedron, angles 81 to 99°]", "S1": "2 Pa at 2.68 Å and 1 Pu at 2.82 Å", "S2": "3 Pa (2 at 2.73 and 1 at 2.74 Å)", "S3": "1 Pa at 2.60 Å and 2 Pu at 2.77 Å"}, "lowest_mixture_of_other_formulas": [{"formula": "PaPuS4", "space_group": "P4/mmm", "share_of_atoms": 0.667, "formation_energy_eV_per_atom": -1.97, "structure_is_from": "Alexandria"}, {"formula": "PaS2", "space_group": "P-62m", "share_of_atoms": 0.333, "formation_energy_eV_per_atom": -1.935, "structure_is_by_analogy": true}], "energy_above_that_mixture_meV_per_atom": 134}, "structure": {"cell": {"a": 13.462, "b": 4.083, "c": 9.194, "beta": 98.23}, "sites": [["Pa", "4i", 0.3365, 0, 0.6671], ["Pu", "2a", 0, 0, 0], ["S", "4i", 0.0333, 0, 0.3098], ["S", "4i", 0.2994, 0, 0.3661], ["S", "4i", 0.3599, 0, 0.9529]], "relaxed_in": "r²SCAN+rVV10", "before_relaxation": {"source": "a calculated one from the Alexandria database", "space_group": "C2/m", "cell": {"a": 14.557, "b": 4.086, "c": 9.783, "beta": 105.02}, "sites": [["Pa", "4i", 0.3382, 0, 0.669], ["Pu", "2a", 0, 0, 0], ["S", "4i", 0.0394, 0, 0.2969], ["S", "4i", 0.2909, 0, 0.379], ["S", "4i", 0.3686, 0, 0.9423]]}}, "notes_on_the_results": {"notes": ["Through its 6 S, Pa shares edges with 4 Pa and 2 Pu. Through its 6 S, Pu shares edges with 4 Pa and 2 Pu.", "The strongest bonds, judged by their lengths, form layers, and the shortest contact between those is S–S at 3.73 Å.", "The formation energy is relative to tetragonal Pa, distorted δ-Pu (not its usual form, antiferromagnetic in r²SCAN+rVV10, unlike the real metal) and orthorhombic S₈.", "The magnetic order is undecided, since the lowest states are too close to rank with confidence."]}, "run_times": {"relaxation_and_ground_state": ["The learned potential PET-OMat, first guess at the structure, which DFT may not use (9 atoms): 9 s on 4 vCPUs (AMD EPYC).", "r²SCAN+rVV10 single point (9 atoms, 36 k-points, spin-polarised): 99 s on 4 vCPUs (Intel Xeon).", "r²SCAN+rVV10 single point, 22 runs (spin-polarised, light settings): from 24 s (9 atoms, 120 k-points) to 3.0 min (36 atoms, 45 k-points) on 16 vCPUs, summing to 27 min.", "r²SCAN+rVV10 relaxation, 6 runs (spin-polarised): from 62 s (9 atoms, 162 k-points, 2 steps) to 25 min (36 atoms, 45 k-points, 7 steps) on 16 vCPUs, summing to 51 min.", "r²SCAN+rVV10 single point with band energies, 2 runs (9 atoms, 384 k-points, spin-polarised): 2.2 min (bands at 15 k-points) and 2.4 min (bands at 277 k-points) on 16 vCPUs (Intel Xeon).", "r²SCAN+rVV10 single point with density of states (9 atoms, 96 k-points, 768-point k-mesh for the density of states, spin-polarised): 79 s on 16 vCPUs (Intel Xeon).", "r²SCAN+rVV10+SOC single point with density of states (9 atoms, 96 k-points, 768-point k-mesh for the density of states): 5.8 min on 16 vCPUs (Intel Xeon).", "Together these used 24 vCPU-hours."]}}